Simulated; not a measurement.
{"formula": "Sn2SbSe", "space_group": "P4/mmm", "property": "Bader charges", "method": {"name": "r²SCAN+rVV10, with Bader's analysis of the density", "program": "our DFT code", "known_error": "In our tests on over 100 crystals, our DFT code's and VASP's mean charges of an element differed by 0.01 e in the median, and by about 0.3 e at most, in perchlorates, where our DFT code's match a calculation with all the electrons."}, "notes": ["Sites are numbered by element in the order of the structure's list, and are given only where an element's atoms differ by 0.05 e or more.", "A Bader charge is not an oxidation state: in a salt it's usually smaller, and in an alloy it also counts how the atoms share the space.", "Our own script averages the atoms' charges, and gives any maximum of the density on a bond between two like atoms of a non-metal or metalloid to those atoms.", "Electrons between the atoms, as in an electride, count as an atom's unless the density has a maximum there.", "The values leave out spin–orbit coupling."], "structure": {"cell": {"a": 4.25, "c": 6.096}, "sites": [["Sn", "1a", 0, 0, 0], ["Sn", "1d", 0.5, 0.5, 0.5], ["Sb", "1b", 0, 0, 0.5], ["Se", "1c", 0.5, 0.5, 0]], "relaxed_in": "r²SCAN+rVV10", "starting_structure": "a calculated one from the Open Quantum Materials Database"}, "values": {"mean_charges_e": {"Sn": 0.64, "Sb": -0.38, "Se": -0.9}, "charges_of_unlike_sites_e": {"Sn1": 0.75, "Sn2": 0.53}, "mean_basin_volumes_Å3": {"Sn": 24.4, "Sb": 31.3, "Se": 30.0}}, "ground_state": {"method": "r²SCAN+rVV10", "program": "our DFT code", "energy_above_hull_meV_per_atom": 46, "magnetic_order": "none"}, "run_times": {"this_property": ["Our DFT code, r²SCAN+rVV10 single point with Bader charges (4 atoms, 1,936 k-points): 26 s on 4 vCPUs (Intel Xeon)."]}}